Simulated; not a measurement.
{"formula": "BiTi4S8", "space_group": "C2", "property": "effective masses", "method": {"name": "r²SCAN without spin–orbit coupling or phonons, as the bare bands' conductivity masses, averaged over each edge's carriers at 300 K", "program": "The DFT code and BoltzTraP2 26.3.1", "known_error": "We have no test on magnets, whose masses depend strongly on the functional."}, "notes": ["A carrier's mass is the harmonic mean over directions.", "The distance to the next band is the least at one k-point, among the states within 0.1 eV of the edge.", "The moments are held in their order, which a real crystal may have lost at 300 K. Another order, even of nearly the same energy, can halve or double a heavy mass.", "The remaining notes are on the crystal's structure and ground state.", "Without spin–orbit coupling, the gap in r²SCAN of a compound of Pb, Bi or Po can be far wider than the real one, as it is in PbTe and Bi₂Te₃.", "With spin–orbit coupling a gap in r²SCAN is usually too narrow, so it needn't be nearer the real one than the gap without.", "r²SCAN can choose the wrong magnetic order, or give one to a crystal that really has none."], "caution": "Some of these results are doubtful; see the notes after them.", "structure": {"cell": {"a": 12.033, "b": 7.007, "c": 7.766, "beta": 121.29}, "sites": [["Bi", "2a", 0, 0, 0], ["Ti", "2b", 0, 0.4874, 0.5], ["Ti", "2b", 0, 0.9308, 0.5], ["Ti", "4c", 0.2423, 0.6876, 0.4944], ["S", "4c", 0.007, 0.7037, 0.2666], ["S", "4c", 0.0143, 0.2033, 0.3032], ["S", "4c", 0.2375, 0.9398, 0.7076], ["S", "4c", 0.2381, 0.4447, 0.7161]], "relaxed_in": "r²SCAN", "starting_structure": "a calculated one from the Alexandria database"}, "values": {"electron_mass_mₑ": 1.4, "electron_masses_by_direction_mₑ": {"along b": 0.51, "at 8° from a": 8.1, "at 8° from the normal to the ab plane": 28}, "electron_density_of_states_mass_mₑ": 3.9, "effective_density_of_conduction_states_at_300_K_per_cm3": 1.9e+20, "distance_to_the_next_conduction_band_of_its_spin_eV": 0.04, "hole_mass_mₑ": 1.8, "hole_masses_by_direction_mₑ": {"at 6° from a": 1.0, "at 6° from the normal to the ab plane": 2.4, "along b": 4.3}, "hole_density_of_states_mass_mₑ": 2.0, "effective_density_of_valence_states_at_300_K_per_cm3": 6.9e+19, "distance_to_the_next_valence_band_of_its_spin_eV": 0.1}, "ground_state": {"method": "r²SCAN", "program": "dft", "energy_above_hull_meV_per_atom": 56, "magnetic_order": "antiferromagnetic"}, "notes_on_the_results": {"notes": ["Spin–orbit coupling, which is left out, takes much of r²SCAN's gap, so the real masses may be far from these, and even several times lighter.", "The gap of these bands, 0.17 eV, is well under HSE06's, 0.97, but HSE06 can overstate the gaps of such compounds, so either may be the nearer.", "The real crystal may be a metal, without these band edges.", "The magnetic cell is twice as large as the crystal's primitive cell. That folds the bands, so the next band can be the same one, brought from another wavevector.", "The remaining notes are on the crystal's structure and ground state.", "The crystal's relaxation began in space group R-3m with 13 atoms in the primitive cell, and didn't keep that symmetry.", "Against the structure on which the magnetic orders were first compared, the lowest one's relaxation strains the crystal by up to 1.5% and shifts atoms by up to 0.33 Å."]}, "run_times": {"this_property": ["r²SCAN single point with band energies, 6 runs (26 atoms, 200 k-points, spin-polarised): from 52 s (bands at 1 k-point) to 4.4 min (bands at 320 k-points) on 16 vCPUs (AMD EPYC), summing to 16 min.", "BoltzTraP2, band interpolation and Boltzmann transport (26 atoms, 16 bands, 473 irreducible k-points): 6 s on 4 vCPUs (AMD EPYC).", "Together these used 4.3 vCPU-hours."]}}